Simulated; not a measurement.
{"formula": "HoAu", "space_group": "Cmcm", "property": "plasma frequency and Fermi velocity", "method": {"name": "r²SCAN", "program": "Our DFT code and BoltzTraP2 26.3.1", "known_error": "In our tests on 28 metals, its plasma frequencies missed the measured ones by 13% in the median and were mostly too high, most of all in the magnets Fe and FeSn, at 1.7 and 2.6 times the measured."}, "notes": ["BoltzTraP2 interpolated the bands from 914 irreducible k-points. The sums over the Fermi surface are at 300 K, without spin–orbit coupling. The plasma frequency is Drude's, unscreened. All electrons are taken to have one mean free path λ, which isn't calculated. Correlations that make electrons heavier are left out.", "The remaining notes are on the crystal's structure and ground state.", "Ho is calculated as trivalent, with its 4f electrons held in the core, so their moment and levels are left out. Its PAW file is pslibrary's, regenerated with an added f projector that was set by agreement with VASP.", "The ground state's values with spin–orbit coupling are our DFT code's without it, plus the changes that VASP finds in r²SCAN, since our DFT code can't add it with our PAW files that hold 4f electrons in the core."], "caution": "The crystal's structure or ground state is in some doubt; see the notes after the results.", "values": {"plasma_frequency_eV": 3.99, "rms_fermi_velocity_1e5_m_per_s": 4.75, "resistivity_times_mean_free_path_1e-16_ohm_m2": 15.7, "lowest_plasma_frequency_eV": 3.74, "highest_plasma_frequency_eV": 4.18, "resistivity_times_mean_free_path_along_best_axis_1e-16_ohm_m2": 14.3, "resistivity_times_mean_free_path_along_worst_axis_1e-16_ohm_m2": 17.1}, "structure": {"cell": {"a": 3.697, "b": 10.863, "c": 4.606}, "sites": [["Ho", "4c", 0, 0.1384, 0.25], ["Au", "4c", 0, 0.4113, 0.25]], "relaxed_in": "r²SCAN", "starting_structure": "a calculated one from the Materials Project"}, "ground_state": {"method": "r²SCAN", "program": "our DFT code", "energy_above_hull_meV_per_atom": 0, "magnetic_order_without_4f_moments": "none"}, "notes_on_the_results": {"notes": ["The plasma frequency is 4.18 eV along a, 4.03 along c and 3.74 along b, with a root mean square of 3.99.", "The resistivity times λ is 14.3 × 10⁻¹⁶ Ω m² along a, 15.9 along c and 17.1 along b, with a harmonic mean of 15.7.", "The remaining notes are on the crystal's structure and ground state.", "Only estimates put some other structures of this formula higher, so one may still be lower. They rest partly on a stored DFT result in VASP's r²SCAN, shifted by a fit to the scale of our DFT code's r²SCAN, and partly on a structure that a learned potential relaxed, and DFT didn't."]}, "run_times": {"this_property": ["Our DFT code, r²SCAN single point with band energies, 4 runs (4 atoms, 480 k-points): from 11 s (bands at 136 k-points) to 12 s (bands at 320 k-points) on 4 vCPUs (AMD EPYC), summing to 45 s.", "Our DFT code, r²SCAN single point with band energies (4 atoms, 480 k-points, bands at 914 k-points): 6 s on 16 vCPUs (AMD EPYC).", "BoltzTraP2, band interpolation and Boltzmann transport, 3 runs (4 atoms, 4 bands): from 6 s (136 irreducible k-points) to 8 s (914 irreducible k-points) on 4 vCPUs (Intel Xeon), summing to 20 s.", "Together these used 5.9 vCPU-minutes."]}}